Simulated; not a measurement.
{"formula": "Sr2NiPdIn4", "space_group": "Amm2", "property": "Bader charges", "method": {"name": "r²SCAN, with Bader's analysis of the density", "program": "our DFT code", "known_error": "In our tests on over 100 crystals, our DFT code's and VASP's mean charges of an element differed by 0.01 e in the median, and by about 0.3 e at most, in perchlorates, where our DFT code's match a calculation with all the electrons."}, "notes": ["Sites are numbered by element in the order of the structure's list, and are given only where an element's atoms differ by 0.05 e or more.", "A Bader charge is not an oxidation state: in a salt it's usually smaller, and in an alloy it also counts how the atoms share the space.", "Our own script averages the atoms' charges, and gives any maximum of the density on a bond between two like atoms of a non-metal or metalloid to those atoms.", "Electrons between the atoms, as in an electride, count as an atom's unless the density has a maximum there."], "values": {"mean_charges_e": {"Sr": 1.34, "Ni": -0.74, "Pd": -1.07, "In": -0.22}, "charges_of_unlike_sites_e": {"In1": -0.26, "In2": -0.18}, "mean_basin_volumes_Å3": {"Sr": 20.0, "Ni": 19.2, "Pd": 24.5, "In": 27.4}}, "structure": {"cell": {"a": 7.841, "b": 4.449, "c": 11.071}, "sites": [["Sr", "2a", 0, 0, 0], ["Sr", "2b", 0.5, 0, 0.1093], ["Ni", "2a", 0, 0, 0.2754], ["Pd", "2b", 0.5, 0, 0.8323], ["In", "4c", 0.1876, 0, 0.7122], ["In", "4c", 0.2964, 0, 0.3931]], "relaxed_in": "r²SCAN", "starting_structure": "a calculated one from the Open Quantum Materials Database"}, "ground_state": {"method": "r²SCAN", "program": "our DFT code", "energy_above_hull_meV_per_atom": 26, "magnetic_order": "none"}, "run_times": {"this_property": ["Our DFT code, r²SCAN single point with Bader charges (8 atoms, 540 k-points): 63 s on 4 vCPUs (AMD EPYC)."]}}